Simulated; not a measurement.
{"formula": "NaBa3NbO6", "space_group": "R-3c", "property": "spin–orbit splittings at the band edges", "method": {"name": "r²SCAN with spin–orbit coupling", "program": "dft", "known_error": "In our tests on 11 semiconductors with no atom heavier than tellurium, r²SCAN's split-off energies were typically 5% under the measured ones (in Carrier and Wei, arXiv:cond-mat/0403409), while its gaps are usually too narrow, and its spin splittings have had only one test against measurement (Sakano et al., arXiv:1205.3005)."}, "notes": ["The bands, and so the gap, were made self-consistent with spin–orbit coupling, with no atom moved.", "The crystal has an inversion, which with time reversal keeps every level twofold, so no band's spins are split.", "Coordinates of k are in the reciprocal axes of the conventional cell.", "The remaining notes are on the crystal's structure and ground state.", "In a wide-gap oxide of Ti, V, Nb, Ta, Mo or W, the gap in r²SCAN is typically 0 to 15% below the measured edge of absorption, by our tests."], "values": {"r²SCAN_gap_without_the_coupling_eV": 3.63, "r²SCAN_gap_with_the_coupling_eV": 3.62, "valence_top_at": "zone-boundary point k = (0.5, 0.5, 0)", "conduction_bottom_at": "zone-boundary point k = (0.5, 0.5, 0)", "valence_spin_splitting_meV": 0, "valence_spin_splitting_coefficient_α_eV_Å": 0, "conduction_spin_splitting_meV": 0, "conduction_spin_splitting_coefficient_α_eV_Å": 0}, "structure": {"cell": {"a": 10.29, "c": 11.934}, "sites": [["Na", "6a", 0, 0, 0.25], ["Ba", "18e", 0.3525, 0, 0.25], ["Nb", "6b", 0, 0, 0], ["O", "36f", 0.0204, 0.1688, 0.4019]], "relaxed_in": "r²SCAN", "starting_structure": "a calculated one from the Materials Project"}, "ground_state": {"method": "r²SCAN", "program": "dft", "energy_above_hull_meV_per_atom": 0, "magnetic_order": "none"}, "notes_on_the_results": {"notes": ["Without the coupling, neither edge is a threefold level that lies clear of the other bands, so no split-off energy is given."]}, "run_times": {"this_property": ["r²SCAN+SOC single point with band energies (22 atoms, 32 k-points, with a search for the band edges over many further k-points): 16 s on 16 vCPUs (AMD EPYC)."]}}